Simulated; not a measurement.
{"step": "CHCC* → CHC* + C*", "face": "PtSi(011)", "about": "Part of a network of reactions for the thermal atomic layer deposition of PtSi on itself. The slab was cut from the crystal at rev-vdW-DF2's lattice (a = 5.657, b = 3.626, c = 5.967 Å), and is 8.2 Å thick, with its lowest 50% of atoms held and Si outermost. In rev-vdW-DF2 it had the lowest surface energy of 37 endings of 9 low-index faces that aren't polar, each in its smallest cell, at chemical potentials midway between those of the film's equilibria with its two neighbouring solids. In rev-vdW-DF2's tests of this slab with Cl, CO and an adatom, a finer k-mesh than the energies' moved an energy of adsorption by up to 0.02 eV (1.4%), and more held layers by 0.11 eV (9.7%), where the percentages are of those energies' mean size.", "method": "Plane-wave PAW DFT in our DFT code. rev-vdW-DF2 made the structures and vibrations, from starts that learned potentials proposed, and r²SCAN+rVV10, optB88-vdW and RPBE are single points on those structures. optB88-vdW is close kin to rev-vdW-DF2, so their agreement shows little, and RPBE has no dispersion, so it binds large fragments too weakly. A star marks what is adsorbed. Each fragment is alone in its cell on a clean face, where a film that grows is crowded and rough. Energies are electronic, with no zero-point energy unless they say so. The slab is Pt48Si48, with its lowest 48 atoms held, in a cell of 1.58 nm² by 25 Å, with a dipole correction. Its k-mesh is 2×2 shifted for structures and 2×2 shifted for energies, which are extrapolated from a Gaussian smearing of 0.2 eV. Each energy had a search for lower electronic states. rev-vdW-DF2's also tested for a magnet, and the other methods have spin only where it found one. Wavenumbers are with the slab held still, so by the reduced mass the stretch of a bond to one of its atoms is too low, by up to about half where that atom is much the lighter. Reactants and products are each at their lowest found, and apart, from runs that aren't among those timed here. Atoms count as bonded within 1.22 times the sum of their covalent radii plus 0.1 Å, and hollows of different stacking aren't told apart.", "search": "The learned potential PET-MAD began 18 scans and 40 guesses with the bonds half made, and refined the lowest, which it also tried at 24 other places. Another learned potential climbed from 32 copies of the lowest tops. DFT tried 1 of the lowest paths, and a lower one may exist. Moves between sites and conformers are taken to be faster than the step. One calculator jumped between all these structures, which is the likely cause of any warning on its trajectory's energy.", "known_errors": ["Against 15 barriers of small molecules on Ru, Rh, Ir and NiAl, derived from measurements (three are those of functionals that match molecular beams, one of them RPBE), the mean absolute error was 0.41 eV (46% of the mean size) in rev-vdW-DF2, 0.50 (55%) in r²SCAN+rVV10, 0.35 (39%) in optB88-vdW and 0.16 (18%) in RPBE. On average rev-vdW-DF2 put the 7 from the gas 0.56 eV (77%) too low, the 5 splittings on the surface 0.29 eV (31%) too low and the 3 recombinations 0.28 eV (22%) too high. In rev-vdW-DF2, 29 differences between them of over 0.2 eV (0.87 on average) were 58% off, and 86% had the right sign. So rev-vdW-DF2 missed our pass mark (0.2 eV and 25%, with differences under 50% off and 85% right in sign). RPBE met it. Trends between faces are barely tested. No measured case had a halogen, a precursor or a large ligand, or was on Mo or a silicide.", "A random 162 steps were searched again on PET-MAD alone, about three times as hard and from another seed. In rev-vdW-DF2 its top was over 0.1 eV lower (about 14% of a typical barrier) in 24, and that much higher in 11. Only 10 of the lower ones were converged saddles that lead to the products, and those were at most 0.5 eV lower.", "As a test of the program alone, VASP made r²SCAN+rVV10 single points on the same structures for 1099 steps of smaller fragments without spin. Its barriers differed from our DFT code's by a mean 0.004 eV (0.6% of their mean size), and by at most 0.03."], "outcome": "The top is a saddle that was converged on DFT's forces, with a negative curvature along its mode. DFT relaxations from its two sides gave the structures before and after it. Those could stop at 0.05 eV/Å, so either may be a shelf and no true minimum.", "top_above_the_reactants_eV": {"rev-vdW-DF2": 2.47, "r²SCAN+rVV10": 2.61, "optB88-vdW": 2.5, "RPBE": 2.7, "range": "0.23 eV, 9% of their mean size (0.14 eV without RPBE)"}, "reaction_energy_eV": {"rev-vdW-DF2": 1.38, "r²SCAN+rVV10": 1.37, "optB88-vdW": 1.39, "RPBE": 1.28, "range": "0.11 eV, 8% of their mean size (0.02 eV without RPBE)", "signs": "agree"}, "rates": {"about": "By transition-state theory, at kT/h over the highest in free energy of the top and the two sides, with no tunnelling, diffusion or count of equivalent paths. Where two fragments meet, a constant is per site, and is to be multiplied by both coverages. The adsorbate's atoms vibrate harmonically on a rigid slab, with imaginary modes and those under 50 cm⁻¹ raised to that, which understates the entropy of what is loosely bound.", "°C": [200, 300, 400], "forward": {"rev-vdW-DF2_zero_point_change_to_the_top_eV": -0.06, "rev-vdW-DF2_prefactor_over_the_top_at_300_°C_per_s": "1.9e+12", "log10_rate_constant_per_s": {"rev-vdW-DF2": [-13.4, -8.9, -5.7], "r²SCAN+rVV10": [-14.9, -10.1, -6.8], "optB88-vdW": [-13.7, -9.2, -6.0], "RPBE": [-15.9, -10.9, -7.5], "range": [2.5, 2.0, 1.8], "range_without_RPBE": [1.5, 1.2, 1.1]}}, "backward": {"rev-vdW-DF2_zero_point_change_to_the_top_eV": -0.01, "rev-vdW-DF2_prefactor_over_the_top_at_300_°C_per_s": "4.0e+11", "log10_rate_constant_per_s": {"rev-vdW-DF2": [0.2, 2.1, 3.5], "r²SCAN+rVV10": [-1.4, 0.8, 2.4], "optB88-vdW": [0.0, 2.0, 3.4], "RPBE": [-3.3, -0.8, 1.1], "range": [3.5, 2.9, 2.4], "range_without_RPBE": [1.6, 1.3, 1.1]}}}, "in_rev-vdW-DF2": {"apart": {"CHCC*": "C to 1 Si (×2)", "C*": "C to 2 Pt and 2 Si", "CHC*": "C to 1 Si"}, "along_the_path": {"before": {"eV_against_the_top_on_the_structures_mesh": -2.08, "parting_C1–C2_Å": 1.43, "bonded": "C to 1 Pt and 2 Si; C to 1 Pt; C to 1 Si"}, "top": {"eV_against_the_top_on_the_structures_mesh": 0.0, "parting_C1–C2_Å": 2.68, "bonded": "C to 1 Pt and 2 Si; C to 1 Pt and 1 Si; C to 1 Si"}, "after": {"eV_against_the_top_on_the_structures_mesh": -0.3, "parting_C1–C2_Å": 3.71, "bonded": "C to 2 Pt and 2 Si; C to 1 Pt and 1 Si; C to 1 Si"}}, "at_the_top": {"bonds_to_the_slab_Å": {"C1–Si(s)": [1.82, 1.84], "C1–Pt(s)": [2.24], "C2–Pt(s)": [2.07], "C2–Si(s)": [2.37], "C3–Si(s)": [1.92]}, "own_bonds_Å": {"C2–C3": 1.31, "C3–H4": 1.09}, "bader_charge_e": -2.35, "bader_charges_e": {"C1": -1.57, "C2": -0.2, "C3": -0.69, "H4": 0.11}, "work_function_eV": {"clean": 5.07, "with_it": 4.91}, "d_band_centre_of_the_bonded_atoms_when_clean_eV": -3.4, "largest_move_of_a_slab_atom_Å": 0.86, "wavenumbers_cm-1": "166i 197 273 322 396 431 501 641 764 896 1532 3134", "structure_Å": "C1 0.00 0.00 0.70; C2 -1.97 1.80 0.93; C3 -1.87 2.96 1.54; H4 -1.44 3.34 2.47; Pt(s) -0.06 0.60 -1.45; Si(s) -0.29 -1.64 -0.05; Si(s) 1.58 0.92 0.50; Pt(s) -2.81 1.55 -0.94; Si(s) -2.52 3.92 0.01"}}, "notes_on_the_results": {"doubts": ["The top moves an atom of the slab by 0.86 Å, so it doesn't simply lie on the face as that was cut."]}, "run_times": ["a search for a fragment's poses with the learned potential PET-MAD (100 atoms): 508 s on 16 vCPUs (AMD EPYC).", "a search for a step's saddles with the learned potential PET-MAD (100 atoms): 551 s on 16 vCPUs (AMD EPYC).", "rev-vdW-DF2 search for a saddle and its ends in our DFT code, with the learned potential PET-MAD choosing the steps (100 atoms): 474 s on 16 vCPUs (AMD EPYC).", "rev-vdW-DF2 relaxation of a slab in our DFT code (96 atoms): 43 s on 16 vCPUs (AMD EPYC).", "rev-vdW-DF2 single point on a slab in our DFT code, with a search for lower electronic states, 3 runs (96 to 100 atoms): 25 to 302 s each on 16 vCPUs (AMD EPYC).", "r²SCAN+rVV10 single point on a slab in our DFT code, with a search for lower electronic states, 2 runs (96 to 100 atoms): 137 to 153 s each on 16 vCPUs (AMD EPYC).", "optB88-vdW single point on a slab in our DFT code, with a search for lower electronic states, 2 runs (96 to 100 atoms): 42 to 50 s each on 16 vCPUs (AMD EPYC).", "RPBE single point on a slab in our DFT code, with a search for lower electronic states, 2 runs (96 to 100 atoms): 25 to 36 s each on 16 vCPUs (AMD EPYC).", "searches for saddles and their ends with a learned potential, and not DFT (100 atoms): 21 s on one shared H100.", "rev-vdW-DF2 force constants of an adsorbate by finite differences in our DFT code (100 atoms): 775 s on 16 vCPUs (Intel Xeon)."]}